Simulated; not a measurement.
{"formula": "SrTa2Ir2", "space_group": "I4/mmm", "property": "electric field gradients and quadrupole couplings", "method": {"name": "r²SCAN", "program": "dft", "known_error": "These runs use's own PAW data, which differ from the ground state's."}, "notes": ["The gradients are for atoms at rest. Vzz is the tensor's principal value of largest size. A coupling is the size of eQVzz/h, for the isotope's tabulated quadrupole moment Q (Stone, IAEA, INDC(NDS)-0833, 2021).", "Spin–orbit coupling is left out, which can move the gradients at and beside Ta and Ir. In our tests it moved some heavy elements' by next to nothing, and Bi's in Bi₂Se₃ by over half."], "caution": "Some of these results are doubtful; see the notes after them.", "structure": {"cell": {"a": 4.467, "c": 10.672}, "sites": [["Sr", "2a", 0, 0, 0], ["Ta", "4d", 0, 0.5, 0.25], ["Ir", "4e", 0, 0, 0.3717]], "relaxed_in": "r²SCAN", "starting_structure": "a calculated one from the Alexandria database"}, "values": {"sites": {"Sr": {"Vzz_1e21_V_per_m2": 3.08, "asymmetry": 0.0, "isotope": "87Sr", "quadrupole_coupling_size_MHz": 22.7, "highest_NQR_line_MHz": 3.78}, "Ta": {"Vzz_1e21_V_per_m2": 27.1, "asymmetry": 0.0, "isotope": "181Ta", "quadrupole_coupling_size_MHz": 2075, "highest_NQR_line_MHz": 445}, "Ir": {"Vzz_1e21_V_per_m2": -26.3, "asymmetry": 0.0, "Vzz_axis": "along c (towards a neighbouring Ir)", "isotope": "191Ir", "quadrupole_coupling_size_MHz": 519, "highest_NQR_line_MHz": 259}}}, "ground_state": {"method": "r²SCAN", "program": "dft", "energy_above_hull_meV_per_atom": 0, "magnetic_order": "none"}, "notes_on_the_results": {"notes": ["By Löwdin's projections in the DFT code, Ir's d orbitals hold 7.89 electrons, and dxy + dx²−y² − (dxz + dyz)/2 − dz² is −0.04, with z along the axis of Vzz. These counts move charge from anions to cations, so they compare only between sites with like neighbours, and to about 0.03 electron. A positive imbalance makes Vzz more positive, but uneven p orbitals, which aren't counted, often outweigh it.", "The gradient at Ir is less sure than the known error says.", "At Sr and Ta, a coarser mesh of k-points may change the gradient by up to a quarter, or by 0.04 × 10²¹ V/m² where it is small."]}, "run_times": {"this_property": ["r²SCAN single point with electric field gradients (5 atoms, 3,888 k-points): 86 s on 4 vCPUs (Intel Xeon).", "r²SCAN single point with electric field gradients on a coarser k-mesh as a check (5 atoms, 1,728 k-points): 24 s on 4 vCPUs (Intel Xeon).", "r²SCAN single point (5 atoms, 864 k-points): 14 s on 4 vCPUs (AMD EPYC).", "Together these used 8.3 vCPU-minutes."]}}